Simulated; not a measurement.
{"formula": "Ti2IrPt", "space_group": "P4/mmm", "property": "optical response and colour of a metal", "method": {"name": "r²SCAN", "program": "dft", "known_error": "In our tests on 21 metals, its reflectance near 633 nm missed the measured one by 4 percentage points in the median, but by 19 to 28 in copper, TiN and AuAl₂, and in an earlier test by 38 in VN."}, "notes": ["The spectrum is that of independent particles, without local fields or spin–orbit coupling. The free electrons' damping isn't calculated, but taken as 0.1 eV. The transitions between bands are smeared by 0.1 eV, and their lifetimes, which would smooth peaks and dips, are left out.", "A reflectance is a flat surface's at normal incidence, and the colour is that of its mirror reflection in daylight. They and ε are means over polarisations. The film is free-standing and has that mean ε, and the sunlight is AM1.5G. The sphere is far smaller than the wavelength, and a value for a range is a mean over photon energy.", "These are the figures of the magnetic order that is given, and can change much with that order. The plasma energy and colour can be far off if the moments are false.", "The lowest plasmon is taken as the first energy at which ε₁ rises through zero with an ε₂ under 2, or under 5 if that zero is sharp. The strongest peak of energy loss can lie far higher. Over 8 eV ε₁ often grazes zero, so the plasmon can be many eV wide, and another zero could have counted. Its energy hasn't been tested against measurement.", "The remaining notes are on the crystal's structure and ground state.", "r²SCAN can give a metal moments that are too large, or that the real one lacks, and can choose the wrong order."], "structure": {"cell": {"a": 4.049, "c": 3.688}, "sites": [["Ti", "2e", 0, 0.5, 0.5], ["Ir", "1a", 0, 0, 0], ["Pt", "1c", 0.5, 0.5, 0]], "relaxed_in": "r²SCAN", "starting_structure": "a calculated one from the Alexandria database"}, "values": {"unscreened_plasma_energy_of_free_electrons_eV": 5.27, "least_unscreened_plasma_energy_over_polarisations_eV": 5.18, "polarisation_of_plasmon_and_onset": "none, as they are those of the mean ε", "lowest_plasmon_eV": 12.47, "interband_onset_eV": null, "reflectance_percent": {"450 nm": 53, "550 nm": 56, "633 nm": 59, "650 nm": 58}, "permittivity_at_633_nm": {"ε1": 4.2, "ε2": 34}, "interband_ε2": {"0.5 eV": 33, "0.75 eV": 16, "1 eV": 21, "1.25 eV": 17, "1.5 eV": 23, "2 eV": 32, "3 eV": 20, "5 eV": 12}, "colour_CIELAB": {"L*": 80, "a*": 2, "b*": 3, "C*": 4}, "sunlight_absorbed_by_an_opaque_piece_percent": 41, "daylight_through_a_10_nm_film_percent": 17, "width_of_hyperbolic_range_eV": 0.0, "absorption_of_a_small_sphere_in_water_um2_per_um3": {"400 to 700 nm": 11, "700 to 1350 nm": 5.1}, "mean_interband_ε2_from_800_to_2500_nm": 20}, "ground_state": {"method": "r²SCAN", "program": "dft", "energy_above_hull_meV_per_atom": 34, "magnetic_order": "antiferromagnetic"}, "notes_on_the_results": {"notes": ["The free electrons' plasma energy is 5.27 eV (5.2 across c and 5.4 along c). The mean ε₁ first rises through zero at 1.20 eV, but with an ε₂ of 19 that is too damped to count as a plasmon. The lowest zero that is sharp, or has little loss, is the plasmon at 12.47 eV.", "Up to 8 eV, the mean ε₂ of the transitions between bands has a local peak of 34 at 1.9 eV. It is already over 1 at 0.3 eV, the lowest energy that is looked at, so no onset is given. A clear window, in which it stays under 1 just above the plasmon, is looked for only where the plasmon lies under 5 eV.", "At 633 nm, by axis, ε is 5.7 + 42i across c and 1.2 + 17i along c. Depending on the polarisation, it reflects 63% across c and 50% along c, a contrast of 13 points.", "The absorption of a small sphere of it in water has no strong, clear peak between 0.5 and 5 eV, but rises to 44 μm² per μm³ by 5 eV. The sphere's plasmon needs ε₁ near −3.5 and a small ε₂.", "From 2.69 eV to 4.32 eV, ε₁ is negative for one polarisation and positive for another, and that is the widest of several such stretches. But to count as hyperbolic it has to be larger in size than ε₂ in both, and no such range is 0.05 eV wide. Within that stretch it comes nearest at 3.48 eV, where ε is −5.9 + 18i across c and 7.3 + 16i along c."]}, "run_times": {"this_property": ["r²SCAN single point with independent-particle optics (8 atoms, 1,728 k-points, 140 bands, k·p interpolation between the k-points, spin-polarised): 76 s on 16 vCPUs (AMD EPYC)."]}}